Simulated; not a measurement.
{"formula": "Na2TiV2O6", "space_group": "C2/m", "property": "band gap", "method": {"name": "HSE06, without phonons or spin–orbit coupling", "program": "dft", "known_error": "In our tests on seven magnetic oxides of Ti or V, HSE06's gap was 0.9 to 2.2 eV wider than the measured one."}, "notes": ["Whether the gap is direct is judged in the zone of the magnetic cell, which is twice as large as the crystal's primitive cell and folds its bands.", "HSE06 can hold up moments and open a false gap in a compound that is really a metal, as many with one d electron or a mixed valence are.", "The remaining notes are on the crystal's structure and ground state.", "r²SCAN+U can choose the wrong magnetic order, or give one to a crystal that really has none."], "values": {"band_gap_eV": 2.41, "gap_type": "direct", "least_direct_gap_eV": 2.41, "sizes_of_the_largest_moments_within_atomic_spheres_μB": {"V": 1.51}}, "structure": {"cell": {"a": 5.207, "b": 8.849, "c": 5.748, "beta": 108.15}, "sites": [["Na", "4g", 0, 0.1706, 0], ["Ti", "2c", 0, 0, 0.5], ["V", "4h", 0, 0.3347, 0.5], ["O", "4i", 0.2587, 0, 0.3098], ["O", "8j", 0.2195, 0.1663, 0.6924]], "relaxed_in": "r²SCAN+U (U = 1.4 eV on Ti and 1 eV on V)", "starting_structure": "a calculated one from the Alexandria database"}, "ground_state": {"method": "r²SCAN+U", "program": "dft", "energy_above_hull_meV_per_atom": 6, "band_gap_eV": 1.07, "magnetic_order": "antiferromagnetic"}, "run_times": {"this_property": ["HSE06 single point with band energies (22 atoms, 36 k-points, bands at 5 k-points, spin-polarised): 32 s on 16 vCPUs (AMD EPYC)."]}}